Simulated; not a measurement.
{"material": "amorphous SiO₂/largely crystalline HfO₂ with an oxide layer of 50% Nb and 50% Tl", "family": "dipole layers between amorphous silica and largely crystalline hafnia", "design": {"dopant": "Nb", "codopant": "Tl", "share": 50}, "added_cations_1e14_per_cm2": {"Nb": 3.63, "Tl": 3.63}, "method": "Learned potentials made this structure. NEP89 quenched the two films, and PET-MAD relaxed them, and then, with every mass set to 25 u, melted the middle of the stack at 5000 K, held it at 3200 K for 4.5 ps, cooled it to 1400 K in 9 ps and then to 100 K, and relaxed it. r²SCAN at 500 eV (PAW, Γ point, dipole correction) then relaxed it for up to 12 steps, towards 0.12 eV/Å. Atoms tagged 0 stayed where the potentials put them, and those tagged 2 moved as one body. The undoped stacks' and crystalline oxides' values were calculated beforehand in the DFT code, with the same PAW files. A threshold shift is the vacuum step of a blank, which is the same stack with a layer of HfO₂, less this stack's.", "check_against_measurements": "This method missed its check: for six elements, differences between mean shifts were 0.32 V off, where 0.25 was allowed and predicting no change gives 0.44. That supports a large change's direction, and not its size. The other quantities are unchecked. No measured shift was compared for Nb. No measured shift was compared for Tl.", "limits": "There is no silicon channel, gate metal or fixed charge, and the layer was put at the interface by hand. The potentials have no explicit long-range electrostatics. PET-MAD's energies favour large dipoles more than r²SCAN's do, so it probably exaggerates differences between layers. The slab's free faces can set its gap. The melt's height is fixed by an assumed volume for each oxide, which the added thickness mostly repeats.", "note": "This is one small glass. Its step scatters from glass to glass by 0.6 to 1.2 V, depending on the layer, so only the mean of many is a prediction. A state's shares are as the DFT code divides it among the atoms, and another division would give other shares.", "zero_of_the_shifts": "The blank only adds HfO₂ to HfO₂, which should shift nothing, yet its vacuum step lies 0.26 ± 0.05 V from that of the stack with no layer, for an unknown cause. So the zero of these shifts is unsure by about that much, and those from the blank were mostly more negative than the measured ones.", "threshold_shift_of_all_cells_V": {"mean": -0.577, "standard_error": 0.077, "cells": 125, "mean_from_the_stack_with_no_layer": -0.313}, "r2SCAN": {"vacuum_step_hafnia_less_silica_eV": -1.318, "slab_gap_eV": 3.301, "highest_filled_state_shares": {"Si": 0.03, "O": 0.77, "Hf": 0.01, "Nb": 0.01, "Tl": 0.19}, "lowest_empty_state_shares": {"Si": 0.0, "O": 0.3, "Hf": 0.04, "Nb": 0.65, "Tl": 0.01}, "threshold_shift_V": -0.703, "largest_force_left_eV_per_angstrom": 0.117, "dopants": {"Nb": {"effective_coordination_number": 4.57, "oxygen_bond_angstrom": 1.927, "share_of_its_oxygens_on_Si": 0.05, "share_of_its_oxygens_on_Hf": 0.75}, "Tl": {"effective_coordination_number": 2.69, "oxygen_bond_angstrom": 2.515, "share_of_its_oxygens_on_Si": 0.1, "share_of_its_oxygens_on_Hf": 0.6}}, "Si_O_Si_bridges": 47, "oxygens_on_one_Si": 2, "O_O_bonds": 0}, "structure_from_the_learned_potentials": {"cell_angstrom": [10.5, 10.5, 29.0], "elements": "Si O O Si O O Si O O O O O O O O O O O Si Si O Si O O O O Si Si O O Si O O Si Si O Si O Si Si O O O O Si Si O O O O O O O Si Si O O O Si Si Si O O Si O O O Si O O O Si O Hf Hf O Hf O O O Hf O O Hf O O O O O O Hf Hf Hf O O O O Hf O Hf Hf O O Hf Hf O O Hf O Hf Hf O Hf O Hf O Hf O O O O O Hf O O Hf O O O Hf O O O O O O O O O O O Hf O Hf O Nb O O O Tl Nb Tl O O Tl O O O O Nb Tl Nb O O", "tags": "11011001011100100110111101100100010001010000011110010010001101101000101011122212211221222112121122221112122112222112111122112212112121122122111211111111111111111111", "positions_angstrom": [[4.07, 9.938, 11.272], [3.596, 6.784, 9.488], [6.627, 9.704, 5.187], [9.304, 2.231, 11.589], [7.855, 5.929, 12.144], [6.718, 4.893, 7.381], [4.509, 2.993, 8.094], [5.89, 2.912, 8.936], [7.6, 8.615, 7.478], [2.407, 8.84, 18.006], [5.322, 6.026, 11.346], [7.003, 10.02, 9.764], [5.556, 5.339, 5.043], [1.045, 4.351, 5.704], [4.005, 9.853, 9.658], [8.348, 3.036, 8.044], [1.243, 9.675, 5.318], [7.372, 4.777, 9.952], [1.138, 6.087, 10.958], [0.204, 8.68, 6.094], [4.072, 8.36, 11.635], [7.021, 0.029, 11.347], [2.692, 0.168, 11.82], [0.889, 7.396, 10.013], [4.457, 6.346, 7.163], [7.882, 1.461, 11.455], [3.94, 6.862, 11.07], [7.862, 9.688, 6.264], [9.864, 2.401, 6.007], [1.191, 4.732, 10.076], [4.021, 10.445, 8.203], [7.293, 3.114, 5.596], [2.915, 6.08, 5.07], [0.812, 3.223, 9.642], [3.371, 5.82, 8.226], [4.822, 3.277, 6.514], [7.117, 3.914, 8.624], [9.825, 2.866, 10.188], [1.555, 5.878, 5.96], [6.884, 6.064, 10.83], [3.652, 4.265, 8.643], [3.831, 10.454, 5.083], [1.917, 5.953, 7.541], [3.85, 1.557, 8.293], [6.113, 4.17, 6.042], [1.34, 0.714, 11.071], [6.98, 7.349, 9.84], [10.472, 5.883, 12.063], [5.406, 0.263, 11.694], [1.891, 1.73, 5.936], [5.171, 9.845, 7.222], [1.775, 2.096, 10.323], [8.015, 0.734, 6.752], [0.844, 2.901, 6.44], [9.175, 5.175, 12.765], [9.223, 9.119, 5.586], [2.683, 10.059, 7.368], [0.941, 3.118, 8.054], [0.236, 8.732, 9.319], [7.649, 8.663, 9.138], [2.395, 0.167, 5.881], [2.58, 6.217, 11.741], [1.473, 5.575, 15.479], [8.362, 2.306, 6.573], [0.864, 10.047, 10.043], [4.749, 7.971, 5.164], [0.517, 7.113, 5.702], [4.431, 6.442, 5.549], [9.177, 8.63, 9.659], [0.293, 8.938, 7.701], [10.005, 7.501, 16.52], [5.069, 9.499, 5.623], [10.305, 7.381, 20.237], [6.312, 2.106, 19.792], [8.983, 0.392, 18.666], [3.657, 9.13, 22.137], [4.774, 7.382, 22.426], [6.139, 0.379, 23.898], [5.047, 8.678, 14.122], [3.655, 5.636, 22.138], [4.772, 0.381, 22.423], [10.057, 0.485, 16.418], [1.375, 2.549, 14.98], [7.438, 9.124, 23.527], [3.657, 2.133, 22.136], [2.663, 5.597, 18.299], [8.907, 5.628, 22.138], [6.183, 2.125, 21.94], [8.582, 0.375, 23.949], [9.291, 5.522, 14.356], [9.071, 7.406, 18.583], [2.189, 9.129, 23.531], [1.266, 5.608, 19.839], [3.333, 3.883, 23.95], [2.098, 8.93, 15.071], [5.044, 3.867, 20.15], [8.582, 3.873, 23.948], [4.772, 3.884, 22.424], [8.587, 7.377, 23.955], [7.434, 2.124, 23.524], [0.86, 9.37, 16.552], [7.591, 7.363, 20.029], [2.353, 7.39, 20.088], [2.186, 2.131, 23.526], [3.845, 7.305, 18.589], [0.89, 3.881, 23.9], [8.908, 9.124, 22.137], [1.254, 9.133, 19.883], [2.394, 3.88, 20.145], [10.026, 7.376, 22.429], [10.022, 3.876, 22.424], [0.937, 9.12, 21.946], [7.437, 5.626, 23.527], [10.284, 0.331, 20.322], [6.447, 9.13, 19.849], [3.338, 7.383, 23.957], [1.261, 2.231, 19.876], [7.564, 3.847, 20.03], [10.38, 9.207, 18.409], [5.037, 0.373, 20.256], [6.185, 9.123, 21.942], [6.145, 7.377, 23.9], [3.805, 0.239, 18.291], [5.16, 5.629, 18.344], [6.14, 3.88, 23.898], [2.186, 5.632, 23.53], [4.979, 9.088, 18.474], [0.933, 2.125, 21.942], [2.089, 2.878, 17.919], [9.031, 3.86, 18.595], [6.184, 5.626, 21.942], [10.431, 5.636, 18.255], [0.935, 5.625, 21.944], [10.304, 3.929, 20.248], [7.885, 9.141, 18.26], [3.332, 0.382, 23.948], [8.906, 2.124, 22.134], [7.552, 0.402, 20.087], [0.895, 7.376, 23.905], [0.891, 0.381, 23.899], [7.747, 2.103, 18.189], [6.501, 5.61, 19.838], [5.075, 7.326, 20.292], [10.022, 0.375, 22.424], [7.656, 9.457, 12.312], [3.985, 8.89, 15.461], [10.262, 2.08, 18.504], [7.94, 5.637, 18.175], [1.995, 0.554, 17.007], [6.026, 5.791, 15.82], [0.818, 2.073, 16.58], [6.01, 1.935, 15.798], [4.263, 3.902, 16.594], [4.495, 0.028, 16.326], [3.094, 4.115, 14.163], [9.9, 3.763, 16.598], [2.319, 0.446, 19.75], [4.258, 7.356, 16.522], [0.021, 1.145, 12.004], [10.329, 5.618, 16.013], [9.457, 9.17, 13.529], [3.82, 3.991, 18.349], [9.15, 3.539, 12.579], [4.78, 2.048, 18.355]]}, "structure_after_r2SCAN": {"cell_angstrom": [10.5, 10.5, 29.0], "elements": "Si O O Si O O Si O O O O O O O O O O O Si Si O Si O O O O Si Si O O Si O O Si Si O Si O Si Si O O O O Si Si O O O O O O O Si Si O O O Si Si Si O O Si O O O Si O O O Si O Hf Hf O Hf O O O Hf O O Hf O O O O O O Hf Hf Hf O O O O Hf O Hf Hf O O Hf Hf O O Hf O Hf Hf O Hf O Hf O Hf O O O O O Hf O O Hf O O O Hf O O O O O O O O O O O Hf O Hf O Nb O O O Tl Nb Tl O O Tl O O O O Nb Tl Nb O O", "tags": "11011001011100100110111101100100010001010000011110010010001101101000101011122212211221222112121122221112122112222112111122112212112121122122111211111111111111111111", "positions_angstrom": [[4.044, 9.922, 11.257], [3.576, 6.782, 9.488], [6.627, 9.704, 5.187], [9.284, 2.175, 11.53], [7.822, 5.909, 12.138], [6.718, 4.893, 7.381], [4.509, 2.993, 8.094], [5.889, 2.914, 8.934], [7.6, 8.615, 7.478], [2.417, 8.451, 17.81], [5.294, 6.008, 11.325], [6.968, 10.0, 9.747], [5.556, 5.339, 5.043], [1.045, 4.351, 5.704], [3.994, 9.84, 9.648], [8.348, 3.036, 8.044], [1.243, 9.675, 5.318], [7.37, 4.778, 9.948], [1.11, 6.063, 10.953], [0.204, 8.68, 6.094], [4.025, 8.349, 11.61], [6.991, 0.004, 11.328], [2.673, 0.147, 11.818], [0.855, 7.368, 10.003], [4.457, 6.346, 7.163], [7.854, 1.429, 11.396], [3.907, 6.843, 11.072], [7.862, 9.688, 6.264], [9.864, 2.401, 6.007], [1.179, 4.703, 10.083], [4.021, 10.445, 8.203], [7.293, 3.114, 5.596], [2.915, 6.08, 5.07], [0.816, 3.195, 9.64], [3.371, 5.82, 8.226], [4.822, 3.277, 6.514], [7.117, 3.914, 8.624], [9.825, 2.804, 10.137], [1.555, 5.878, 5.96], [6.857, 6.056, 10.823], [3.652, 4.265, 8.643], [3.831, 10.454, 5.083], [1.917, 5.953, 7.541], [3.85, 1.557, 8.293], [6.113, 4.17, 6.042], [1.326, 0.691, 11.063], [6.967, 7.34, 9.838], [10.426, 5.854, 12.037], [5.38, 0.234, 11.695], [1.891, 1.73, 5.936], [5.171, 9.845, 7.222], [1.779, 2.072, 10.323], [8.015, 0.734, 6.752], [0.844, 2.901, 6.44], [9.135, 5.113, 12.711], [9.223, 9.119, 5.586], [2.683, 10.059, 7.368], [0.941, 3.118, 8.054], [0.222, 8.717, 9.316], [7.635, 8.651, 9.134], [2.395, 0.167, 5.881], [2.547, 6.202, 11.739], [1.488, 5.195, 15.253], [8.362, 2.306, 6.573], [0.867, 10.023, 10.033], [4.749, 7.971, 5.164], [0.517, 7.113, 5.702], [4.431, 6.442, 5.549], [9.162, 8.638, 9.659], [0.293, 8.938, 7.701], [10.086, 7.16, 16.367], [5.069, 9.499, 5.623], [10.318, 7.002, 20.031], [6.33, 1.722, 19.581], [8.998, 0.007, 18.475], [3.67, 8.745, 21.926], [4.787, 6.997, 22.215], [6.152, -0.006, 23.687], [5.112, 8.189, 13.985], [3.668, 5.25, 21.926], [4.785, -0.004, 22.212], [10.087, 0.1, 16.172], [1.422, 2.17, 14.78], [7.451, 8.739, 23.316], [3.67, 1.748, 21.924], [2.668, 5.21, 18.101], [8.92, 5.243, 21.927], [6.196, 1.74, 21.729], [8.595, -0.01, 23.738], [9.226, 5.345, 14.312], [9.087, 7.038, 18.394], [2.202, 8.744, 23.32], [1.287, 5.22, 19.641], [3.346, 3.498, 23.739], [2.141, 8.544, 14.878], [5.052, 3.48, 19.938], [8.595, 3.488, 23.736], [4.785, 3.498, 22.212], [8.6, 6.992, 23.744], [7.447, 1.739, 23.313], [0.89, 8.977, 16.353], [7.606, 6.986, 19.826], [2.365, 7.004, 19.89], [2.199, 1.746, 23.315], [3.852, 6.912, 18.389], [0.903, 3.496, 23.688], [8.922, 8.739, 21.926], [1.272, 8.754, 19.676], [2.406, 3.492, 19.95], [10.039, 6.991, 22.218], [10.035, 3.491, 22.213], [0.95, 8.735, 21.735], [7.45, 5.24, 23.316], [10.298, -0.04, 20.12], [6.455, 8.746, 19.634], [3.351, 6.998, 23.746], [1.271, 1.843, 19.665], [7.574, 3.463, 19.821], [10.392, 8.854, 18.218], [5.052, -0.01, 20.043], [6.198, 8.738, 21.731], [6.158, 6.992, 23.689], [3.817, -0.132, 18.078], [5.173, 5.236, 18.135], [6.153, 3.494, 23.687], [2.199, 5.246, 23.318], [4.983, 8.706, 18.265], [0.946, 1.74, 21.731], [2.103, 2.491, 17.728], [9.038, 3.462, 18.388], [6.197, 5.241, 21.73], [10.453, 5.258, 18.053], [0.948, 5.24, 21.733], [10.314, 3.542, 20.032], [7.895, 8.759, 18.055], [3.346, -0.003, 23.737], [8.919, 1.739, 21.923], [7.565, 0.017, 19.88], [0.908, 6.991, 23.694], [0.904, -0.004, 23.688], [7.762, 1.721, 17.984], [6.519, 5.231, 19.622], [5.093, 6.94, 20.08], [10.036, -0.01, 22.213], [7.631, 9.448, 12.302], [4.022, 8.487, 15.29], [10.276, 1.688, 18.288], [7.963, 5.26, 17.974], [2.008, 0.174, 16.816], [6.012, 5.404, 15.578], [0.825, 1.688, 16.36], [6.024, 1.553, 15.611], [4.249, 3.514, 16.389], [4.515, -0.354, 16.12], [3.129, 3.756, 13.953], [9.934, 3.384, 16.393], [2.334, 0.063, 19.543], [4.252, 6.942, 16.34], [-0.004, 1.108, 11.974], [10.379, 5.266, 15.878], [9.414, 8.934, 13.466], [3.832, 3.605, 18.143], [9.117, 3.49, 12.493], [4.807, 1.664, 18.14]]}, "run_times": ["melt and quench of 2 cells with the learned potential PET-MAD, 64 runs (164 atoms): 2,164 to 11,485 s each on 4 vCPUs (AMD EPYC, Intel Xeon).", "r²SCAN relaxation, 126 runs (164 atoms): 118 to 1,470 s each on 16 vCPUs (AMD EPYC, Intel Xeon).", "HSE06 single point, 4 runs (164 atoms): 446 to 1,003 s each on 16 vCPUs (AMD EPYC, Intel Xeon)."]}